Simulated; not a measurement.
{"formula": "Sc4Ir2Ag", "space_group": "R-3m", "property": "electric field gradients and quadrupole couplings", "method": {"name": "r²SCAN", "program": "dft", "known_error": "These runs use's own PAW data, which differ from the ground state's."}, "notes": ["The gradients are for atoms at rest. Vzz is the tensor's principal value of largest size. A coupling is the size of eQVzz/h, for the isotope's tabulated quadrupole moment Q (Stone, IAEA, INDC(NDS)-0833, 2021). A site's number counts its element's sites in the structure's order.", "Spin–orbit coupling is left out, which can move the gradients at and beside Ir. In our tests it moved some heavy elements' by next to nothing, and Bi's in Bi₂Se₃ by over half."], "caution": "Some of these results are doubtful; see the notes after them.", "values": {"sites": {"Sc1": {"Vzz_1e21_V_per_m2": -2.68, "asymmetry": 0.0, "isotope": "45Sc", "quadrupole_coupling_size_MHz": 14.3, "highest_NQR_line_MHz": 3.06}, "Sc2": {"Vzz_1e21_V_per_m2": 2.53, "asymmetry": 0.0, "isotope": "45Sc", "quadrupole_coupling_size_MHz": 13.5, "highest_NQR_line_MHz": 2.88}, "Ir": {"Vzz_1e21_V_per_m2": 3.99, "asymmetry": 0.0, "Vzz_axis": "along c (towards a neighbouring Sc)", "isotope": "191Ir", "quadrupole_coupling_size_MHz": 78.7, "highest_NQR_line_MHz": 39.3}, "Ag": {"Vzz_1e21_V_per_m2": -0.42, "asymmetry": 0.0}}}, "structure": {"cell": {"a": 4.603, "c": 22.129}, "sites": [["Sc", "6c", 0, 0, 0.1302], ["Sc", "6c", 0, 0, 0.3816], ["Ir", "6c", 0, 0, 0.2518], ["Ag", "3a", 0, 0, 0]], "relaxed_in": "r²SCAN", "starting_structure": "a calculated one from the Alexandria database"}, "ground_state": {"method": "r²SCAN", "program": "dft", "energy_above_hull_meV_per_atom": 7, "magnetic_order": "none"}, "notes_on_the_results": {"notes": ["By Löwdin's projections in the DFT code, Ir's d orbitals hold 8.21 electrons, and dxy + dx²−y² − (dxz + dyz)/2 − dz² is +0.01, with z along the axis of Vzz. These counts move charge from anions to cations, so they compare only between sites with like neighbours, and to about 0.03 electron. A positive imbalance makes Vzz more positive, but uneven p orbitals, which aren't counted, often outweigh it.", "The gradient at Ir is less sure than the known error says.", "At Sc1, Sc2 and Ag, a coarser mesh of k-points may change the gradient by up to a quarter, or by 0.04 × 10²¹ V/m² where it is small."]}, "run_times": {"this_property": ["r²SCAN single point with electric field gradients (7 atoms, 2,916 k-points): 50 s on 4 vCPUs (Intel Xeon).", "r²SCAN single point with electric field gradients on a coarser k-mesh as a check (7 atoms, 1,372 k-points): 54 s on 4 vCPUs (Intel Xeon).", "r²SCAN single point (7 atoms, 864 k-points): 18 s on 4 vCPUs (AMD EPYC).", "Together these used 8.1 vCPU-minutes."]}}